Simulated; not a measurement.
{"formula": "Mn3O4", "space_group": "I4_1/amd", "property": "how the gap and the moments change with volume and pressure", "method": {"name": "a calculation under pressure, starting from the crystal as relaxed in r²SCAN+U (U = 1.7 eV on Mn)", "program": "our DFT code", "run_in": "r²SCAN+U", "as_run": ["Our DFT code calculated the response to pressure, in r²SCAN+U."], "in_general": "The crystal is held at 2% less and more volume, or 1% if its gap is narrow, with its shape and atoms relaxed, in the ground state's own method and magnetic order. The gap is that method's own, and not a hybrid's. No slope counts where the two sides differ widely, as when another band edge or spin state takes over. Our DFT code or VASP gives each cell's forces, stress, moments and levels. Our DFT code relaxes the atoms, and our own scripts do so for VASP, whose stress they correct for its cutoff. They also choose the cells and take differences."}, "structure": {"origin_choice": 2, "cell": {"a": 5.78, "c": 9.48}, "sites": [["Mn", "4a", 0, 0.75, 0.125], ["Mn", "8d", 0, 0, 0.5], ["O", "16h", 0, 0.0277, 0.258]], "relaxed_in": "r²SCAN+U (U = 1.7 eV on Mn)", "starting_structure": "a measured one from the Crystallography Open Database"}, "values": {"gap's_slope_with_the_logarithm_of_the_volume_in_eV": 2.18, "gap's_slope_with_pressure_in_meV_per_GPa": -15.6, "least_direct_gap's_slope_with_the_logarithm_of_the_volume_in_eV": 2.15, "growth_of_the_moments_for_1%_more_volume_in_%": 0.19, "bulk_modulus_under_hydrostatic_pressure_in_GPa": 140}, "notes_on_the_results": {"notes": ["Our DFT code calculated the response to pressure, in r²SCAN+U.", "Under pressure: with 2% less and more volume (steps of 0.02 in ln V), and the shape and atoms relaxed, in the same magnetic order, the pressure changes by +2.95 and −2.64 GPa, which is a bulk modulus of 140 GPa. Each 1% of volume changes a by 0.23% and c by 0.53%.", "The r²SCAN+U gap changes by −45 meV when squeezed and by +43 meV when stretched, so dE/d ln V is 2.18 eV and dE/dP is −15.6 meV per GPa.", "The least direct gap changes by −44 meV when squeezed and by +42 meV when stretched, so its dE/d ln V is 2.15 eV and its dE/dP is −15.4 meV per GPa.", "The integral of the spin density's size, which is 1.84 μB per atom, changes by −0.38% when squeezed and by +0.37% when stretched, so d ln m/d ln V is 0.19."]}, "run_times": {"this_calculation": ["Our DFT code, r²SCAN+U relaxation in a fixed cell, 8 runs (14 atoms, 245 k-points, spin-polarised): from 86 s (3 steps) to 6.8 min (5 steps) on 16 vCPUs, summing to 31 min.", "Our DFT code, r²SCAN+U single point with band energies, 3 runs (14 atoms, 245 k-points, bands at 79 k-points, spin-polarised): 34 s to 1.8 min each on 16 vCPUs, summing to 3.2 min.", "Together these used 9.2 vCPU-hours."]}}